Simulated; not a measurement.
{"formula": "HfRh6Sb", "space_group": "P4/mmm", "property": "relaxed structure and formation energy", "method": {"name": "r²SCAN", "program": "dft", "known_error": "On alloys and other crystals with few anions or none in our tests, it missed measured formation enthalpies by 0.05 eV per atom and volumes by 1.5% on average. Its competing phases and elements may have used any of our builds. Put on one zero, their energies agreed within 0.13 meV per atom in nine of ten, but about one magnetic run in fifty ended in another state."}, "notes": ["A learned potential took the relaxation's first steps, and DFT finished it. No distortion of lower symmetry was looked for, except any that an order of spins or orbitals brings, so the crystal may be unstable against one.", "The values with spin–orbit coupling rest on a further run, with no atom moved. All the others leave it out.", "The hull is built from a list of measured and predicted phases of these elements, in the same method. Most of those were relaxed by a learned potential and then loosely by DFT, which in a few left the potential's cell as it was.", "In our tests the cohesive energies of 22 transition metals missed by 0.4 eV per atom on average, and a compound carries its elements' errors in proportion.", "The states at the Fermi level are averaged over about 0.1 eV.", "A label such as Rh1 counts that element's sites, in the structure's order.", "The formation energy is relative to hcp Hf, fcc Rh and rhombohedral Sb.", "Our list of phases has no other structure of this formula, so none was compared."], "structure": {"cell": {"a": 5.542, "c": 3.925}, "sites": [["Hf", "1a", 0, 0, 0], ["Rh", "2f", 0, 0.5, 0], ["Rh", "4k", 0.2495, 0.2495, 0.5], ["Sb", "1c", 0.5, 0.5, 0]], "relaxed_in": "r²SCAN", "before_relaxation": {"source": "a calculated one from the Alexandria database", "space_group": "P4/mmm", "cell": {"a": 5.598, "c": 3.946}, "sites": [["Hf", "1a", 0, 0, 0], ["Rh", "2f", 0, 0.5, 0], ["Rh", "4k", 0.249, 0.249, 0.5], ["Sb", "1c", 0.5, 0.5, 0]]}}, "values": {"formation_energy_eV_per_atom": -0.526, "energy_above_hull_meV_per_atom": 4, "cohesive_energy_eV_per_atom": 5.72, "band_gap_eV": 0.0, "states_at_fermi_level_per_eV_per_atom": 0.56, "unenhanced_sommerfeld_coefficient_mJ_per_K2_per_mol_of_atoms": 1.32, "density_g_per_cm3": 12.64, "volume_Å3_per_atom": 15.07, "magnetic_order": "none", "formation_energy_with_spin_orbit_eV_per_atom": -0.523, "band_gap_with_spin_orbit_eV": 0.0, "states_at_fermi_level_with_spin_orbit_per_eV_per_atom": 0.57, "dimensions_of_bonding": 3, "is_polar": false, "nearest_neighbours_Å": {"Hf–Rh": 2.77, "Rh–Rh": 2.77, "Rh–Sb": 2.77}, "neighbours": {"Hf": "12 Rh at 2.77 Å [cuboctahedron]", "Rh1": "2 Hf at 2.77 Å, 2 Sb at 2.77 Å and 8 Rh at 2.77 Å [cuboctahedron]", "Rh2": "8 Rh (6 at 2.77 and 2 at 2.78 Å), 2 Hf at 2.77 Å and 2 Sb at 2.78 Å [cuboctahedron]", "Sb": "12 Rh (4 at 2.77 and 8 at 2.78 Å) [cuboctahedron]"}, "shortest_distances_of_other_pairs_Å": {"Hf–Sb": 3.92, "Hf–Hf": 3.92, "Sb–Sb": 3.92}, "lowest_mixture_of_other_formulas": [{"formula": "Hf2Rh5Sb", "space_group": "Pbam", "share_of_atoms": 0.5, "formation_energy_eV_per_atom": -0.921, "structure_is_from": "Alexandria"}, {"formula": "Rh", "share_of_atoms": 0.344}, {"formula": "Rh3Sb2", "space_group": "Cmcm", "share_of_atoms": 0.156, "formation_energy_eV_per_atom": -0.449, "structure_is_from": "our own calculations"}], "energy_above_that_mixture_meV_per_atom": 4}, "notes_on_the_results": {"notes": ["The relaxed crystal is itself among the listed phases, one from Alexandria.", "No lower state came from starting with parallel spins."]}, "run_times": {"relaxation_and_ground_state": ["The learned potential PET-MAD, first guess at the structure, which DFT may not use (8 atoms): 14 s on 4 vCPUs (AMD EPYC).", "r²SCAN single point, 5 runs (8 atoms): from 10 s (72 k-points, spin-polarised) to 18 s (784 k-points) on 4 vCPUs (AMD EPYC), summing to 68 s.", "r²SCAN relaxation (8 atoms, 300 k-points, 5 steps): 17 s on 4 vCPUs (AMD EPYC).", "r²SCAN single point with band energies (8 atoms, 350 k-points, bands at 194 k-points): 19 s on 4 vCPUs (AMD EPYC).", "r²SCAN single point with density of states (8 atoms, 250 k-points, 2,000-point k-mesh for the density of states): 20 s on 4 vCPUs (AMD EPYC).", "r²SCAN+SOC single point with density of states (8 atoms, 250 k-points, 2,000-point k-mesh for the density of states): 23 s on 16 vCPUs (AMD EPYC).", "Together these used 15 vCPU-minutes."]}}